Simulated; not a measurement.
{"formula": "Sb2S3", "space_group": "P2_1/c", "property": "Seebeck coefficient against doping and temperature", "of": {"carriers": "electrons"}, "method": {"name": "Boltzmann equation at a constant relaxation time, on HSE06's bands with spin–orbit coupling, as our own script fitted them to its levels and r²SCAN's", "program": "The DFT code and BoltzTraP2 26.3.1", "known_error": "In our only tests with gaps over 1 eV in r²SCAN, on three oxides and TiCoSb, whose gaps reach 2.2 eV, it fell short of all 14 measured coefficients, typically by a third. Our checks add no k-points between the lines that a note describes, so a value can occasionally be off by several times what they show, above all where many bands cross near an edge, as in a supercell."}, "notes": ["Each mass is that of one parabolic band with as many electrons and the same conductivity or Seebeck coefficient.", "The values without an axis are for grains of all orientations side by side. In so low a symmetry the axes are the conductivity's principal ones, which are found anew at each doping and temperature.", "While one sign of carrier conducts, the coefficient depends on how the relaxation time changes with energy, and not on its length. The second set of values has scattering in proportion to the density of states, which in doped crystals missed measurements by more, nearly always falling short, and sometimes had the wrong sign.", "Doping only moves the Fermi level in the static crystal's bands, which is crude at 10²¹ per cm³. Phonon drag and polarons are left out, and whether the crystal can be so doped or so heated isn't calculated.", "The remaining notes are on the crystal's structure and ground state.", "The gap in r²SCAN+rVV10 is typically 20 to 30% too narrow, by our tests."], "caution": "Some of these results are doubtful; see the notes after them.", "values": {"net_doping_per_cm3": [1e+18, 1e+19, 1e+20, 1e+21], "seebeck_coefficient_microvolt_per_K": {"300 K": [-473, -280, -119, -51], "600 K": [-593, -397, -215, -97], "900 K": [-672, -474, -284, -133]}, "seebeck_coefficient_with_scattering_by_density_of_states_microvolt_per_K": {"300 K": [-406, -213, -53, -15], "600 K": [-505, -309, -125, -45], "900 K": [-576, -379, -190, -76]}, "seebeck_coefficient_by_axis_microvolt_per_K": {"best conducting": {"300 K": [-471, -278, -113, -40], "600 K": [-579, -382, -198, -89], "900 K": [-652, -455, -265, -128]}, "second": {"300 K": [-469, -291, -131, -59], "600 K": [-614, -417, -236, null], "900 K": [-693, -496, -305, -144]}, "third": {"300 K": [-484, -277, -129, -63], "600 K": [-616, -420, -242, null], "900 K": [-696, -498, -307, -132]}}, "conductivity_over_relaxation_time_1e18_per_ohm_m_s": {"300 K": [0.035, 0.34, 2.9, 15], "600 K": [0.026, 0.25, 2.3, 15], "900 K": [0.02, 0.2, 1.9, 15]}, "conductivity_over_relaxation_time_by_axis_1e18_per_ohm_m_s": {"best conducting": {"300 K": [0.067, 0.66, 5.5, 21], "600 K": [0.046, 0.45, 4.0, 22], "900 K": [0.033, 0.33, 3.1, 21]}, "second": {"300 K": [0.019, 0.19, 1.7, 13], "600 K": [0.016, 0.16, 1.5, 12], "900 K": [0.014, 0.14, 1.3, 12]}, "third": {"300 K": [0.019, 0.19, 1.6, 12], "600 K": [0.015, 0.15, 1.4, 12], "900 K": [0.013, 0.13, 1.3, 11]}}, "fermi_level_above_the_conduction_band_bottom_eV": {"300 K": [-0.08, -0.01, 0.07, 0.24], "600 K": [-0.22, -0.1, 0.03, 0.23], "900 K": [-0.4, -0.22, -0.04, 0.2]}, "conductivity_mass_in_electron_masses": {"300 K": [0.8, 0.82, 0.97, 1.8], "600 K": [1.1, 1.1, 1.2, 1.9], "900 K": [1.4, 1.4, 1.5, 1.9]}, "seebeck_mass_in_electron_masses": {"300 K": [0.85, 0.87, 0.96, 1.7], "600 K": [1.1, 1.1, 1.2, 1.7], "900 K": [1.3, 1.3, 1.4, 1.7]}, "highest_power_factor_over_relaxation_time_1e10_W_per_m_K2_s": {"300 K": 4.2, "600 K": 14, "900 K": 26}, "doping_at_that_power_factor_per_cm3": {"300 K": 8e+19, "600 K": 1e+21, "900 K": 1e+21}, "seebeck_coefficient_at_that_power_factor_microvolt_per_K": {"300 K": -134, "600 K": -97, "900 K": -133}, "with_a_coefficient_of_at_least_100_microvolt_per_K": {"highest_power_factor_over_relaxation_time_1e10_W_per_m_K2_s": {"600 K": 14}, "doping_at_that_power_factor_per_cm3": {"600 K": 9e+20}, "seebeck_coefficient_at_that_power_factor_microvolt_per_K": {"600 K": -101}}, "gap_of_these_bands_eV": 2.19}, "structure": {"cell": {"a": 4.248, "b": 9.823, "c": 13.172, "beta": 108.32}, "sites": [["Sb", "4e", 0.1125, 0.1781, 0.4885], ["Sb", "4e", 0.3911, 0.1751, 0.7625], ["S", "4e", 0.0843, 0.6071, 0.6017], ["S", "4e", 0.3576, 0.1018, 0.348], ["S", "4e", 0.4101, 0.7072, 0.3767]], "relaxed_in": "r²SCAN+rVV10", "starting_structure": "a calculated one from the Open Quantum Materials Database"}, "ground_state": {"method": "r²SCAN+rVV10", "program": "dft", "energy_above_hull_meV_per_atom": 34, "magnetic_order": "none"}, "notes_on_the_results": {"notes": ["The bands are r²SCAN's, corrected by a fit to HSE06's own levels at 36 k-points. Near the edges the fit misses a point that is left out of it by about 5 meV, on average.", "The bands have a gap of 2.19 eV, against a gap of 1.76 eV in r²SCAN with spin–orbit coupling.", "The sums count the calculated bands' states within 1.2 eV of the band edges, with BoltzTraP2's limit on the Fermi function's argument (fd._FD_XMAX) set to 60. For the second set, our script finds the mean squared velocity at each energy in bins of 0.005 meV, on up to eight randomly shifted k-meshes.", "BoltzTraP2 interpolated the bands from 1,411 k-points that symmetry leaves distinct, and misses further points near the edges by about 1 meV. The crystal's lattice planes lie up to 12.5 Å apart, so each k-point near a band edge was put on a line of 16 across the zone, at right angles to those planes. As a check, the sums were repeated with lines of half as many, and with a Fourier series that is smoother from one line to the next, each time with other random shifts. That changes the given tables of Seebeck coefficients and conductivities by 1% or less, with a coefficient's size taken as at least 86 μV/K and at most 500. Any that it changes by over 5%, or doesn't give, is null, as is an axis's coefficient wherever its conductivity is. So is any mass or power factor that rests on one, or itself changes by over 10%, or whose best doping isn't settled.", "The highest power factor is sought among the dopings of 10¹⁷ to 10²¹ per cm³ that give the coefficient the carriers' own sign, and leave the Fermi level within 0.5 eV of the gap. At 600 and 900 K it is still rising at one of those limits. At 600 K its coefficient is under 100 μV/K in size, so the carriers' own conduction of heat would leave a poor thermoelectric.", "The remaining notes are on the crystal's structure and ground state.", "The crystal lies 34 meV per atom above another structure of this formula, one from the Materials Project in space group Pnma, whose strongest bonds, judged by their lengths, form chains."]}, "run_times": {"this_property": ["r²SCAN single point (20 atoms, 20 k-points): 14 s on 4 vCPUs (AMD EPYC).", "r²SCAN single point (20 atoms, 84 k-points): 14 s on 16 vCPUs (AMD EPYC).", "r²SCAN single point with band energies, 3 runs (20 atoms, 20 k-points): from 7 s (bands at 17 k-points) to 15 s (bands at 71 k-points) on 16 vCPUs (AMD EPYC), summing to 30 s.", "r²SCAN+SOC single point with band energies, 9 runs (20 atoms, 20 k-points): from 13 s (bands at 2 k-points) to 64 s (bands at 60 k-points) on 16 vCPUs (AMD EPYC), summing to 6.0 min.", "Gaussian-process model of a hybrid's correction to the bands, 3 runs: 3 s each on 4 vCPUs (Intel Xeon), summing to 9 s.", "HSE06+SOC single point with band energies, 3 runs (20 atoms, 8 k-points, light settings): from 2.0 min to 4.0 min (both of those: bands at 9 k-points) on 32 vCPUs, summing to 8.1 min.", "r²SCAN+SOC single point with band energies, 15 runs (20 atoms, 20 k-points): from 61 s to 3.1 min (both of those: bands at 74 k-points) on 16 vCPUs (Intel Xeon), summing to 26 min.", "BoltzTraP2, band interpolation and Boltzmann transport, 3 runs (20 atoms, 18 bands): from 16 s (711 irreducible k-points) to 32 s (1,411 irreducible k-points) on 4 vCPUs (AMD EPYC), summing to 71 s.", "Together these used 13 vCPU-hours."]}}